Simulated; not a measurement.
{"series": "CH2C(O)CHC(O)O* + O* → CHC(O)CHC(O)O* + OH*, on the clean faces of conductors", "what_changes": "the face", "about": "These values are gathered from the members' own records, and the series may have further members that aren't given here. A pair of members is compared in the methods that have both. The methods disagree on it if two put it in opposite orders, each by more than any stated margin, and it's otherwise too close to tell if one is within that margin. Signs are counted likewise. A percentage is null where the mean size is within the margin. Agreement between methods doesn't show that they're right.", "quantities": [{"quantity": "the reaction's energy, in eV", "methods_and_checks": ["Plane-wave PAW DFT. rev-vdW-DF2 made the structures and vibrations, from starts that learned potentials proposed, and r²SCAN+rVV10, optB88-vdW and RPBE are single points on those structures. optB88-vdW is close kin to rev-vdW-DF2, so their agreement shows little, and RPBE has no dispersion, so it binds large fragments too weakly. A star marks what is adsorbed. Each fragment is alone in its cell on a clean face, where a film that grows is crowded and rough. Energies are electronic, with no zero-point energy unless they say so. Against 9 binding energies of H, O and small molecules on Ru, Rh and Ir, derived from measurements, the mean absolute error was 0.33 eV (29% of the mean size) in rev-vdW-DF2, 0.49 (43%) in r²SCAN+rVV10, 0.33 (29%) in optB88-vdW and 0.29 (25%) in RPBE. In rev-vdW-DF2, all of them were too strong. RPBE's error is mostly that of NH₃ and two alkanes, which it binds too weakly or not at all. In rev-vdW-DF2, 7 differences between them of over 0.2 eV (0.61 on average) were 25% off, and 100% had the right sign. So rev-vdW-DF2 missed our pass mark (0.2 eV and 25%, with differences under 50% off and 85% right in sign). Trends between faces are barely tested. No measured case had a halogen, a precursor or a large ligand, or was on Mo or a compound."], "members": [{"member": "Pt(111)", "rev-vdW-DF2": 0.34, "r²SCAN+rVV10": 0.33, "optB88-vdW": 0.39, "RPBE": 0.35}, {"member": "Rh(100)", "rev-vdW-DF2": 0.24, "r²SCAN+rVV10": 0.29, "optB88-vdW": 0.28, "RPBE": 0.1}], "agreement": {"margin": 0.05, "all methods but RPBE": {"on_each_member's_sign": {"agree": 2, "disagree": 0}, "on_each_pair's_order": {"agree": 0, "disagree": 0, "too_close_to_tell": 1}}, "all methods": {"on_each_member's_sign": {"agree": 2, "disagree": 0}, "on_each_pair's_order": {"agree": 0, "disagree": 0, "too_close_to_tell": 1}}, "r²SCAN+rVV10 against rev-vdW-DF2": {"on_each_member's_sign": {"agree": 2, "disagree": 0}, "on_each_pair's_order": {"agree": 0, "disagree": 0, "too_close_to_tell": 1}, "mean_difference": 0.02, "mean_absolute_difference_as_percent_of_the_mean_size": 10.3, "mean_absolute_difference_in_changes_between_members_as_percent_of_their_mean_size": 60.0}, "optB88-vdW against rev-vdW-DF2": {"on_each_member's_sign": {"agree": 2, "disagree": 0}, "on_each_pair's_order": {"agree": 1, "disagree": 0}, "mean_difference": 0.045, "mean_absolute_difference_as_percent_of_the_mean_size": 15.5, "mean_absolute_difference_in_changes_between_members_as_percent_of_their_mean_size": 10.0}, "RPBE against rev-vdW-DF2": {"on_each_member's_sign": {"agree": 2, "disagree": 0}, "on_each_pair's_order": {"agree": 1, "disagree": 0}, "mean_difference": -0.065, "mean_absolute_difference_as_percent_of_the_mean_size": 25.9, "mean_absolute_difference_in_changes_between_members_as_percent_of_their_mean_size": 150.0}}}, {"quantity": "the barrier, as the rise from the reactants to the highest of them, the top and the products, in eV", "methods_and_checks": ["Plane-wave PAW DFT. rev-vdW-DF2 made the structures and vibrations, from starts that learned potentials proposed, and r²SCAN+rVV10, optB88-vdW and RPBE are single points on those structures. optB88-vdW is close kin to rev-vdW-DF2, so their agreement shows little, and RPBE has no dispersion, so it binds large fragments too weakly. A star marks what is adsorbed. Each fragment is alone in its cell on a clean face, where a film that grows is crowded and rough. Energies are electronic, with no zero-point energy unless they say so. Against 15 barriers of small molecules on Ru, Rh, Ir and NiAl, derived from measurements (three are those of functionals that match molecular beams, one of them RPBE), the mean absolute error was 0.41 eV (46% of the mean size) in rev-vdW-DF2, 0.50 (55%) in r²SCAN+rVV10, 0.35 (39%) in optB88-vdW and 0.16 (18%) in RPBE. On average rev-vdW-DF2 put the 7 from the gas 0.56 eV (77%) too low, the 5 splittings on the surface 0.29 eV (31%) too low and the 3 recombinations 0.28 eV (22%) too high. In rev-vdW-DF2, 29 differences between them of over 0.2 eV (0.87 on average) were 58% off, and 86% had the right sign. So rev-vdW-DF2 missed our pass mark (0.2 eV and 25%, with differences under 50% off and 85% right in sign). RPBE met it. Trends between faces are barely tested. No measured case had a halogen, a precursor or a large ligand, or was on Mo or a silicide."], "members": [{"member": "Pt(111)", "rev-vdW-DF2": 1.57, "r²SCAN+rVV10": 1.72, "optB88-vdW": 1.63, "RPBE": 1.61}, {"member": "Rh(100)", "rev-vdW-DF2": 1.34, "r²SCAN+rVV10": 1.46, "optB88-vdW": 1.38, "RPBE": 1.37}], "agreement": {"margin": 0.05, "all methods but RPBE": {"on_each_member's_sign": {"agree": 2, "disagree": 0}, "on_each_pair's_order": {"agree": 1, "disagree": 0}}, "all methods": {"on_each_member's_sign": {"agree": 2, "disagree": 0}, "on_each_pair's_order": {"agree": 1, "disagree": 0}}, "r²SCAN+rVV10 against rev-vdW-DF2": {"on_each_member's_sign": {"agree": 2, "disagree": 0}, "on_each_pair's_order": {"agree": 1, "disagree": 0}, "mean_difference": 0.135, "mean_absolute_difference_as_percent_of_the_mean_size": 9.3, "mean_absolute_difference_in_changes_between_members_as_percent_of_their_mean_size": 13.0}, "optB88-vdW against rev-vdW-DF2": {"on_each_member's_sign": {"agree": 2, "disagree": 0}, "on_each_pair's_order": {"agree": 1, "disagree": 0}, "mean_difference": 0.05, "mean_absolute_difference_as_percent_of_the_mean_size": 3.4, "mean_absolute_difference_in_changes_between_members_as_percent_of_their_mean_size": 8.7}, "RPBE against rev-vdW-DF2": {"on_each_member's_sign": {"agree": 2, "disagree": 0}, "on_each_pair's_order": {"agree": 1, "disagree": 0}, "mean_difference": 0.035, "mean_absolute_difference_as_percent_of_the_mean_size": 2.4, "mean_absolute_difference_in_changes_between_members_as_percent_of_their_mean_size": 4.3}}}]}